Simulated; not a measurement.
{"material": "amorphous SiO₂/largely crystalline HfO₂ with an oxide layer of 75% Ca and 25% P", "family": "dipole layers between amorphous silica and largely crystalline hafnia", "design": {"dopant": "P", "codopant": "Ca", "share": 75}, "added_cations_1e14_per_cm2": {"Ca": 5.44, "P": 1.81}, "method": "Learned potentials made this structure. NEP89 quenched the two films, and PET-MAD relaxed them, and then, with every mass set to 25 u, melted the middle of the stack at 5000 K, held it at 3200 K for 4.5 ps, cooled it to 1400 K in 9 ps and then to 100 K, and relaxed it. r²SCAN at 500 eV (PAW, Γ point, dipole correction) then relaxed it for up to 12 steps, towards 0.12 eV/Å. Atoms tagged 0 stayed where the potentials put them, and those tagged 2 moved as one body. The undoped stacks' and crystalline oxides' values were calculated beforehand in the DFT code, with the same PAW files. A threshold shift is the vacuum step of a blank, which is the same stack with a layer of HfO₂, less this stack's. In trials with P alone, no chain of bonds joined the silica to the hafnia in 3 of 16 cells. The shift of such a cell is that of two separate faces with the oxide between them, and not of a bonded gate stack.", "check_against_measurements": "This method missed its check: for six elements, differences between mean shifts were 0.32 V off, where 0.25 was allowed and predicting no change gives 0.44. That supports a large change's direction, and not its size. The other quantities are unchecked. No measured shift was compared for Ca. No measured shift was compared for P.", "limits": "There is no silicon channel, gate metal or fixed charge, and the layer was put at the interface by hand. The potentials have no explicit long-range electrostatics. PET-MAD's energies favour large dipoles more than r²SCAN's do, so it probably exaggerates differences between layers. The slab's free faces can set its gap. The melt's height is fixed by an assumed volume for each oxide, which the added thickness mostly repeats.", "note": "This is one small glass. Its step scatters from glass to glass by 0.6 to 1.2 V, depending on the layer, so only the mean of many is a prediction. A state's shares are as the DFT code divides it among the atoms, and another division would give other shares.", "zero_of_the_shifts": "The blank only adds HfO₂ to HfO₂, which should shift nothing, yet its vacuum step lies 0.26 ± 0.05 V from that of the stack with no layer, for an unknown cause. So the zero of these shifts is unsure by about that much, and those from the blank were mostly more negative than the measured ones.", "threshold_shift_of_all_cells_V": {"mean": -0.69, "standard_error": 0.088, "cells": 128, "mean_from_the_stack_with_no_layer": -0.425}, "r2SCAN": {"vacuum_step_hafnia_less_silica_eV": -0.725, "slab_gap_eV": 4.497, "highest_filled_state_shares": {"O": 0.94, "Si": 0.0, "Hf": 0.04, "Ca": 0.02, "P": 0.0}, "lowest_empty_state_shares": {"O": 0.42, "Si": 0.0, "Hf": 0.57, "Ca": 0.01, "P": 0.0}, "threshold_shift_V": -0.82, "largest_force_left_eV_per_angstrom": 0.097, "dopants": {"Ca": {"effective_coordination_number": 4.85, "oxygen_bond_angstrom": 2.384, "share_of_its_oxygens_on_Si": 0.41, "share_of_its_oxygens_on_Hf": 0.56}, "P": {"effective_coordination_number": 3.94, "oxygen_bond_angstrom": 1.541, "share_of_its_oxygens_on_Si": 0.12, "share_of_its_oxygens_on_Hf": 0.5}}, "Si_O_Si_bridges": 45, "oxygens_on_one_Si": 6, "O_O_bonds": 0}, "structure_from_the_learned_potentials": {"cell_angstrom": [10.5, 10.5, 29.0], "elements": "O Si Si Si O O O Si O O O O O O O Si O O Si Si O O Si O O Si O O Si O Si O Si O Si O O O Si O O O O O Si Si O O O Si O O O O Si O O Si O O O O O Si O Si O Si Si Si O O O O O Hf O Hf O O Hf Hf Hf Hf Hf O O O Hf O O O O Hf O Hf O O O O O O O O O O O O O Hf O Hf Hf O Hf Hf O O O O Hf Hf O O O Hf O O Hf O Hf Hf Hf O O O Hf O O O O Hf O O O Ca O O Ca Ca O O O P O Ca Ca O O O O P Ca", "tags": "1110101001101010110001001000111010000111111011110110101010000101001110101111211111112121212222212212122212221221222111112111222111222211221221211111111111111111111", "positions_angstrom": [[0.126, 8.209, 13.11], [5.229, 1.117, 13.794], [1.314, 7.558, 12.241], [6.634, 8.382, 7.428], [6.749, 2.772, 10.34], [3.826, 2.789, 8.742], [9.156, 9.012, 10.025], [9.465, 2.589, 8.195], [0.504, 2.255, 7.732], [8.495, 6.73, 13.15], [1.001, 7.904, 10.653], [0.215, 10.23, 7.689], [4.119, 10.353, 13.86], [9.564, 5.928, 6.008], [2.265, 10.29, 12.097], [0.152, 10.073, 6.054], [1.97, 3.604, 13.28], [6.952, 5.334, 11.385], [8.408, 1.641, 5.759], [4.251, 2.934, 7.203], [5.741, 6.997, 7.429], [2.756, 8.032, 12.905], [5.97, 5.375, 7.35], [7.142, 5.053, 6.287], [7.162, 7.897, 11.232], [5.689, 0.572, 6.021], [8.088, 7.968, 6.884], [10.138, 7.206, 8.318], [9.727, 2.537, 11.413], [1.358, 5.979, 12.391], [6.239, 4.29, 10.303], [8.391, 1.663, 7.393], [3.416, 3.338, 10.246], [6.766, 9.087, 8.87], [2.854, 0.858, 6.066], [1.548, 0.157, 5.394], [4.211, 0.313, 5.351], [1.279, 0.648, 9.855], [10.087, 7.685, 9.858], [5.607, 1.586, 12.285], [4.663, 4.309, 10.747], [8.626, 9.256, 14.45], [2.09, 4.219, 10.579], [4.683, 4.481, 6.904], [9.288, 7.912, 13.977], [3.567, 9.453, 12.54], [4.292, 5.634, 14.51], [9.448, 2.373, 9.809], [3.076, 2.492, 6.141], [6.994, 1.604, 11.455], [10.24, 4.023, 11.776], [6.43, 4.784, 8.786], [9.293, 6.461, 10.612], [9.149, 4.119, 7.799], [8.041, 6.562, 11.605], [2.651, 0.53, 7.676], [4.757, 8.95, 11.67], [9.586, 7.378, 6.785], [9.504, 0.503, 5.36], [8.792, 3.213, 5.36], [6.974, 1.133, 5.17], [3.123, 1.996, 11.113], [6.045, 9.573, 6.515], [1.801, 1.078, 11.299], [5.433, 1.809, 7.057], [8.686, 4.574, 6.305], [0.422, 1.582, 11.985], [7.55, 9.183, 10.268], [1.328, 4.396, 12.079], [1.196, 0.878, 8.31], [7.271, 0.14, 10.861], [10.424, 8.464, 5.888], [5.31, 0.485, 16.785], [3.09, 8.01, 18.279], [1.483, 2.643, 20.045], [1.487, 6.492, 18.517], [10.169, 1.235, 22.015], [3.202, 4.02, 19.648], [4.928, 7.752, 20.144], [8.435, 2.565, 20.188], [4.738, 1.304, 18.486], [10.159, 4.108, 19.61], [10.148, 9.199, 19.621], [6.731, 8.912, 19.723], [6.669, 5.014, 23.403], [3.048, 0.155, 18.189], [4.92, 8.966, 23.768], [4.864, 2.618, 20.188], [4.92, 7.598, 22.298], [10.435, 5.333, 18.032], [3.165, 3.763, 21.818], [6.669, 6.481, 22.009], [10.172, 3.763, 21.821], [10.168, 5.012, 23.406], [3.167, 1.234, 22.012], [8.616, 1.403, 18.418], [4.916, 3.716, 23.768], [1.422, 8.962, 23.769], [7.79, 3.608, 15.778], [10.168, 6.482, 22.013], [5.051, 10.285, 19.753], [1.421, 3.716, 23.78], [1.418, 0.905, 23.83], [8.419, 0.909, 23.829], [1.33, 10.369, 19.933], [8.415, 6.16, 23.827], [6.676, 3.761, 21.82], [4.92, 0.907, 23.822], [10.155, 2.69, 18.17], [4.919, 2.348, 22.297], [6.676, 9.011, 21.814], [1.392, 1.42, 18.282], [1.418, 7.597, 22.295], [1.418, 6.159, 23.827], [8.42, 7.599, 22.295], [4.789, 6.798, 18.218], [6.601, 2.418, 18.151], [10.442, 8.021, 17.776], [3.253, 2.711, 18.088], [3.147, 5.432, 18.108], [10.169, 10.259, 23.401], [3.095, 9.314, 19.761], [1.286, 7.849, 20.124], [5.827, 5.771, 16.577], [3.171, 6.483, 22.013], [6.671, 10.262, 23.399], [10.171, 9.012, 21.814], [8.213, 10.318, 19.554], [6.686, 3.831, 19.744], [8.49, 7.897, 20.182], [1.418, 2.35, 22.304], [8.421, 2.352, 22.302], [3.168, 10.259, 23.399], [8.424, 3.717, 23.779], [10.23, 0.151, 18.066], [1.472, 5.135, 20.042], [3.168, 5.011, 23.404], [6.672, 1.233, 22.01], [6.639, 0.682, 14.43], [4.921, 6.159, 23.83], [8.422, 8.966, 23.771], [6.651, 2.11, 15.952], [3.168, 9.011, 21.812], [5.19, 5.113, 19.432], [0.885, 9.139, 15.696], [6.768, 9.313, 15.805], [6.152, 7.296, 14.485], [6.448, 8.083, 17.954], [8.376, 5.396, 16.892], [10.1, 0.505, 15.409], [8.206, 4.906, 19.169], [4.373, 7.652, 16.153], [8.118, 0.83, 16.56], [0.432, 7.823, 16.293], [1.534, 1.486, 16.246], [2.802, 3.379, 15.284], [3.182, 9.738, 16.138], [9.72, 7.181, 15.464], [8.364, 2.107, 12.195], [1.522, 6.79, 16.351], [4.791, 2.348, 14.759], [5.151, 6.533, 15.381], [4.982, 6.84, 12.483]]}, "structure_after_r2SCAN": {"cell_angstrom": [10.5, 10.5, 29.0], "elements": "O Si Si Si O O O Si O O O O O O O Si O O Si Si O O Si O O Si O O Si O Si O Si O Si O O O Si O O O O O Si Si O O O Si O O O O Si O O Si O O O O O Si O Si O Si Si Si O O O O O Hf O Hf O O Hf Hf Hf Hf Hf O O O Hf O O O O Hf O Hf O O O O O O O O O O O O O Hf O Hf Hf O Hf Hf O O O O Hf Hf O O O Hf O O Hf O Hf Hf Hf O O O Hf O O O O Hf O O O Ca O O Ca Ca O O O P O Ca Ca O O O O P Ca", "tags": "1110101001101010110001001000111010000111111011110110101010000101001110101111211111112121212222212212122212221221222111112111222111222211221221211111111111111111111", "positions_angstrom": [[0.06, 8.068, 13.018], [5.204, 0.949, 13.696], [1.287, 7.424, 12.211], [6.634, 8.382, 7.428], [6.686, 2.652, 10.246], [3.826, 2.789, 8.742], [9.144, 8.922, 10.077], [9.465, 2.589, 8.195], [0.504, 2.255, 7.732], [8.472, 6.519, 13.083], [1.004, 7.754, 10.622], [0.215, 10.23, 7.689], [4.116, 10.179, 13.726], [9.564, 5.928, 6.008], [2.222, 10.203, 12.046], [0.152, 10.073, 6.054], [1.943, 3.436, 13.253], [6.945, 5.187, 11.347], [8.408, 1.641, 5.759], [4.251, 2.934, 7.203], [5.741, 6.997, 7.429], [2.71, 7.934, 12.857], [5.97, 5.375, 7.35], [7.142, 5.053, 6.287], [7.127, 7.763, 11.18], [5.689, 0.572, 6.021], [8.088, 7.968, 6.884], [10.138, 7.206, 8.318], [9.681, 2.477, 11.409], [1.357, 5.855, 12.422], [6.215, 4.185, 10.262], [8.391, 1.663, 7.393], [3.391, 3.278, 10.254], [6.766, 9.087, 8.87], [2.854, 0.858, 6.066], [1.548, 0.157, 5.394], [4.211, 0.313, 5.351], [1.238, 0.625, 9.844], [10.066, 7.599, 9.869], [5.54, 1.515, 12.208], [4.647, 4.244, 10.744], [8.6, 8.995, 14.432], [2.061, 4.15, 10.579], [4.683, 4.481, 6.904], [9.267, 7.676, 13.912], [3.525, 9.32, 12.411], [4.248, 5.418, 14.265], [9.424, 2.353, 9.798], [3.076, 2.492, 6.141], [6.942, 1.522, 11.409], [10.215, 3.947, 11.782], [6.43, 4.784, 8.786], [9.258, 6.348, 10.55], [9.149, 4.119, 7.799], [8.007, 6.425, 11.547], [2.651, 0.53, 7.676], [4.66, 8.774, 11.497], [9.586, 7.378, 6.785], [9.504, 0.503, 5.36], [8.792, 3.213, 5.36], [6.974, 1.133, 5.17], [3.09, 1.921, 11.089], [6.045, 9.573, 6.515], [1.756, 1.018, 11.298], [5.433, 1.809, 7.057], [8.686, 4.574, 6.305], [0.355, 1.488, 11.974], [7.533, 9.092, 10.284], [1.306, 4.283, 12.092], [1.196, 0.878, 8.31], [7.264, 0.032, 10.916], [10.424, 8.464, 5.888], [5.29, 0.147, 16.599], [3.07, 7.613, 18.12], [1.492, 2.249, 19.879], [1.48, 6.094, 18.363], [10.158, 0.842, 21.839], [3.204, 3.633, 19.469], [4.928, 7.348, 19.954], [8.424, 2.192, 20.015], [4.729, 0.919, 18.321], [10.139, 3.72, 19.444], [10.13, 8.812, 19.463], [6.726, 8.51, 19.549], [6.658, 4.622, 23.228], [3.043, -0.226, 18.042], [4.91, 8.574, 23.592], [4.855, 2.237, 20.013], [4.91, 7.206, 22.122], [10.417, 4.952, 17.874], [3.154, 3.371, 21.642], [6.658, 6.089, 21.833], [10.162, 3.371, 21.645], [10.158, 4.62, 23.23], [3.156, 0.842, 21.836], [8.599, 1.021, 18.269], [4.905, 3.324, 23.592], [1.411, 8.57, 23.594], [7.832, 3.32, 15.684], [10.157, 6.09, 21.837], [5.054, 9.889, 19.566], [1.41, 3.323, 23.604], [1.407, 0.513, 23.654], [8.408, 0.516, 23.653], [1.316, 9.978, 19.764], [8.404, 5.768, 23.651], [6.665, 3.369, 21.644], [4.909, 0.514, 23.646], [10.148, 2.299, 18.016], [4.909, 1.955, 22.121], [6.666, 8.618, 21.639], [1.379, 1.027, 18.147], [1.408, 7.205, 22.119], [1.407, 5.767, 23.652], [8.409, 7.207, 22.12], [4.772, 6.432, 18.02], [6.587, 2.052, 18.002], [10.454, 7.636, 17.625], [3.252, 2.336, 17.91], [3.135, 5.035, 17.912], [10.158, 9.867, 23.225], [3.085, 8.919, 19.59], [1.273, 7.46, 19.957], [5.792, 5.468, 16.32], [3.16, 6.091, 21.837], [6.66, 9.87, 23.224], [10.16, 8.619, 21.638], [8.188, 9.929, 19.384], [6.676, 3.457, 19.581], [8.484, 7.503, 20.0], [1.407, 1.958, 22.128], [8.41, 1.959, 22.126], [3.157, 9.866, 23.224], [8.413, 3.325, 23.603], [10.206, -0.233, 17.9], [1.471, 4.741, 19.872], [3.157, 4.619, 23.228], [6.662, 0.841, 21.834], [6.63, 0.468, 14.252], [4.91, 5.767, 23.654], [8.412, 8.573, 23.595], [6.672, 1.856, 15.835], [3.157, 8.618, 21.637], [5.19, 4.727, 19.208], [0.91, 8.773, 15.574], [6.704, 9.053, 15.651], [6.082, 7.086, 14.276], [6.454, 7.703, 17.764], [8.362, 5.134, 16.776], [10.098, 0.16, 15.334], [8.196, 4.537, 19.021], [4.338, 7.368, 15.982], [8.1, 0.523, 16.402], [0.458, 7.453, 16.152], [1.555, 1.108, 16.115], [2.777, 3.152, 15.271], [3.161, 9.474, 15.95], [9.727, 6.862, 15.325], [8.289, 2.082, 12.149], [1.513, 6.39, 16.183], [4.782, 2.139, 14.714], [5.109, 6.283, 15.166], [4.873, 6.636, 12.304]]}, "run_times": ["melt and quench of 2 cells with the learned potential PET-MAD, 64 runs (163 atoms): 2,156 to 5,299 s each on 4 vCPUs (AMD EPYC, Intel Xeon).", "r²SCAN relaxation, 128 runs (163 atoms): 114 to 1,486 s each on 16 vCPUs (AMD EPYC, Intel Xeon).", "HSE06 single point, 4 runs (163 atoms): 415 to 686 s each on 16 vCPUs (AMD EPYC, Intel Xeon)."]}